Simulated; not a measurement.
{"formula": "U2CmO6", "space_group": "Cc", "property": "band gap", "method": {"name": "HSE06, without phonons or spin–orbit coupling", "program": "dft", "known_error": "In our tests on four magnetic dioxides of actinides, HSE06 missed the measured gap by 0.3 eV on average."}, "notes": ["The least direct gap is taken within one spin.", "Spin–orbit coupling, which is left out, splits a partly filled f shell, and may change this gap markedly.", "Coordinates of k are in the reciprocal axes of the conventional cell.", "The remaining notes are on the crystal's structure and ground state.", "Nearly all the compounds of Cm from which the hull is built are copies of like elements' compounds, so a missing competing phase is likelier than usual.", "The ground state's moments on uranium are the spins alone, without the orbital moments that spin–orbit coupling brings. The real moments on uranium, and their order, may be quite different, or they may vanish.", "r²SCAN+U can choose the wrong magnetic order, or give one to a crystal that really has none.", "With a U, an order of the f orbitals can distort a crystal far more than it really does."], "caution": "The crystal's structure or ground state is in some doubt; see the notes after the results.", "structure": {"cell": {"a": 19.622, "b": 3.907, "c": 6.81, "beta": 109.95}, "sites": [["U", "4a", 0, 0.2378, 0], ["U", "4a", 0.167, 0.2525, 0.5003], ["Cm", "4a", 0.3343, 0.2555, 0.0006], ["O", "4a", 0.05, 0.2688, 0.3832], ["O", "4a", 0.1291, 0.2217, 0.1294], ["O", "4a", 0.1979, 0.2763, 0.8657], ["O", "4a", 0.2801, 0.2385, 0.6144], ["O", "4a", 0.3792, 0.243, 0.3774], ["O", "4a", 0.4668, 0.2658, 0.1318]], "relaxed_in": "r²SCAN+U (U = 1 eV on uranium)", "starting_structure": "a guess, made by putting other elements into another crystal's structure, with its cell estimated from like compounds, by learned potentials and a fit to DFT's volumes"}, "values": {"band_gap_eV": 1.56, "gap_type": "indirect", "valence_top_at": "Γ", "conduction_bottom_at": "zone-boundary point k = (0.5, 0.5, −0.5)", "least_direct_gap_eV": 1.7, "least_direct_gap_at": "Γ", "band_gap_with_spin_orbit_eV": null, "sizes_of_the_largest_moments_within_atomic_spheres_μB": {"Cm": 6.49, "U": 1.67}}, "ground_state": {"method": "r²SCAN+U", "program": "dft", "energy_above_hull_meV_per_atom": 11, "band_gap_eV": 0.59, "band_gap_with_spin_orbit_eV": 0.4, "magnetic_order": "ferromagnetic", "kind_of_order_is_decided_in_this_method": false}, "notes_on_the_results": {"notes": ["Both edges belong to the majority spin.", "HSE06 with spin–orbit coupling isn't set up here for magnets. The change that the coupling makes in r²SCAN+U would leave a gap of 1.37 eV, but what it does to this partly filled shell there needn't hold in HSE06.", "The remaining notes are on the crystal's structure and ground state.", "The crystal's relaxation began in space group P-3m1 with 9 atoms in the primitive cell, and didn't keep that symmetry.", "The magnetic order is undecided, since an order that lay near or below parallel spins in rougher runs has no final run on this structure."]}, "run_times": {"this_property": ["r²SCAN+U relaxation, unfinished (36 atoms, 80 k-points, spin-polarised): 5.0 h on 32 vCPUs (Intel Xeon).", "HSE06 single point with band energies, 2 runs (18 atoms, 36 k-points, bands at 4 k-points, spin-polarised): 11 to 19 min each on 16 vCPUs (Intel Xeon).", "PBEsol+U single point, 2 runs (18 atoms, 15 k-points, spin-polarised): 62 s to 2.4 min each on 4 vCPUs (Intel Xeon).", "PBEsol+U search for the lowest filling of the orbitals (18 atoms, 15 k-points, spin-polarised, light settings): 5.2 min on 4 vCPUs (Intel Xeon).", "Together these used 169 vCPU-hours."]}}